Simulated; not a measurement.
{"formula": "La3AlO6", "space_group": "Cmc2_1", "property": "point defect", "of": {"defect": "interstitial O"}, "method": {"name": "r²SCAN supercell at one k-point, searched from several starting structures in PBEsol, corrected for its size, and set against HSE06's band edges", "program": "VASP 6.6.1, with our DFT code for the band edges and the permittivity, and pydefect 0.10.1 for the correction", "known_error": "This sort of defect wasn't checked systematically, but donors' levels deeper than 0.1 eV were 0.4 eV from measured ones on average, and anion vacancies' 0.6 eV; formation energies were 0.5 eV off for Schottky and Frenkel pairs, nearly all in halides, and a like calculation of neutral oxygen vacancies was 0.8 eV off."}, "notes": ["Charges from +2 to −2 were calculated, in a supercell of 80 atoms whose images lie 10.9 Å apart. There, at one mean-value k-point, away from Γ, VASP relaxed 19 defect structures with PBEsol, and then, with r²SCAN, the best at each charge that the defect held. A relaxation stops, often at its first step in the second functional, once it is predicted to gain under 4 meV more in the first or 8 meV in the second, and that gain is counted. One that runs out of steps may have up to 50 meV left. The size correction (after Kumagai and Oba) uses a static permittivity of 16.1 to 18.8 by axis.", "Each charge's spin was chosen at a k-point that splits degenerate levels, and in PBEsol unless another came close there, so a higher one may be the true one. Only its likeliest places were calculated, so a lower one may have been missed. Only the nearest neighbours are listed, so longer bonds may be left out.", "The remaining notes are on the crystal's structure and ground state.", "The gap in r²SCAN is typically 20 to 30% too narrow, by our tests."], "caution": "Some of these results are doubtful; see the notes after them.", "structure": {"cell": {"a": 9.367, "b": 11.782, "c": 5.637}, "sites": [["La", "4a", 0, 0.1062, 0], ["La", "8b", 0.1929, 0.3924, 0.0357], ["Al", "4a", 0, 0.307, 0.5763], ["O", "4a", 0, 0.2875, 0.2642], ["O", "4a", 0, 0.4487, 0.6876], ["O", "8b", 0.147, 0.2418, 0.726], ["O", "8b", 0.159, 0.0107, 0.2715]], "relaxed_in": "r²SCAN", "starting_structure": "a calculated one from the Materials Project"}, "values": {"stable_charges": null, "transition_levels": null, "formation_energy_with_fermi_level_at_valence_band_top_eV": null, "formation_energy_with_fermi_level_in_mid_gap_eV": null}, "ground_state": {"method": "r²SCAN", "program": "our DFT code", "energy_above_hull_meV_per_atom": 23, "magnetic_order": "none"}, "notes_on_the_results": {"notes": ["The band edges are HSE06's, by our DFT code, 5.8 eV apart. Aligned by the mean electrostatic potential, HSE06's valence-band top lies 0.68 eV below r²SCAN's, and its conduction-band bottom 0.38 eV above r²SCAN's, whose gap is 4.73 eV with the supercell's settings. Unless it is said below, a deep level stays put while those edges move, so its depth changes by that edge's shift.", "The defect's levels aren't settled, since at a charge of +1 a run didn't finish or didn't settle.", "The study goes on without counting those runs of the defect, so none of the numbers below is settled. As the Fermi level rises through the gap, the defect's charge goes from +2 to +1, then 0, then −1, then −2. (+2/+1) lies 0.79 eV above the valence-band top and 5.01 eV below the conduction-band bottom. (+1/0) lies 0.86 eV above the valence-band top and 4.94 eV below the conduction-band bottom. (0/−1) lies 2.31 eV above the valence-band top and 3.49 eV below the conduction-band bottom. (−1/−2) lies 2.44 eV above the valence-band top and 3.36 eV below the conduction-band bottom.", "At a charge of −2, it has 1 Al at 1.89 Å and 5 La at 2.64 to 2.80 Å. At a charge of −1, with one unpaired electron and 85% of the atoms' spin on two O, it has 1 Al at 1.94 Å, 1 O at 2.19 Å and 3 La at 2.52 to 2.72 Å. At a charge of 0, it has 1 O at 1.49 Å. At a charge of +1, with one unpaired electron and 60% of the atoms' spin on two O, it has 1 O at 1.42 Å. At a charge of +2, it has 2 O at 1.47 Å.", "Formation energy, not settled: 1.04 eV with the Fermi level in mid-gap (0.44 eV at the valence-band top and −4.76 eV at the conduction-band bottom), under the conditions of growth that favour the defect most, with a chemical potential, counted from the element at 0 K, of −1.10 eV for O, in equilibrium with O₂ gas at 1000 K and 1 bar. Under the conditions that favour it least, it costs 4.53 eV more. Where the energy is below zero, the defect would form until it had moved the Fermi level. These energies put the crystal 23 meV per atom above its competing phases of other formulas, which is within the functional's error, so it is taken as level with them, which narrows the chemical potentials' range or fixes them.", "At a charge of −1 the defect can capture an electron from the conduction-band bottom, which frees 3.36 eV. Its luminescence isn't settled, since its levels aren't, so these numbers are only for information. The atoms then rearrange, by 15.2 amu^½ Å in mass-weighted distance, and give 1.10 eV to phonons, so the emission peaks at 2.26 eV. Of that relaxation, 0.34 eV is the correction for the cell's size, mostly for the ions' polarisation beyond it. The motion and its forces are only those within the cell. An atom moves by 1.5 Å or more, so that distance is too long if a like site lies nearer. By the forces that set off that motion, the phonons' mean energy is 75 meV, and so the Huang–Rhys factor is 15. That makes the band 0.68 eV wide at half its height in the cold, and 0.72 eV at 300 K. The two states' parabolas cross 1.2 eV up, which is the classical barrier to capture without light. Any error in HSE06's gap passes into these energies.", "At a charge of +1 at least one starting structure didn't settle, or rearranged the whole cell, and is left out. Much of the conduction-band bottom lies on La, whose 4f levels r²SCAN misplaces, so the defect's levels are less sure than usual."]}, "run_times": {"this_property": ["Our DFT code, r²SCAN single point (20 atoms, 32 k-points): 15 s on 4 vCPUs (AMD EPYC).", "Our DFT code, HSE06 single point (20 atoms, 16 k-points): 80 s on 16 vCPUs (AMD EPYC).", "Our DFT code, r²SCAN single point with band energies (20 atoms, 54 k-points, bands at 4 k-points): 22 s on 4 vCPUs (AMD EPYC).", "Our DFT code, r²SCAN DFPT Γ-point phonons, permittivity and Born charges with their ground state (20 atoms, 32 k-points, further k-points of its own for the field's response): 48 s on 16 vCPUs (AMD EPYC).", "pydefect, finite-size charge corrections, 17 runs: 2 to 3 s each on 4 vCPUs (AMD EPYC), summing to 42 s.", "Its runs, timed or not, include those on the perfect crystal, and any on an element, but not those behind its hull of competing phases."]}}